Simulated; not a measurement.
{"formula": "Dy4B4O11F2", "space_group": "C2/c", "property": "surface energy and band edges", "of": {"face": "(1 0 0)", "terminations": ["O, with Dy at 0.57 Å beneath it as cut", "O, with B2O at 0.26 Å beneath it as cut"]}, "method": {"name": "r²SCAN on a slab, with HSE06 for the band edges that are marked so", "program": "our DFT code", "known_error": "In our tests on ten faces, ionisation energies were on average 0.4 eV off in HSE06 and 0.8 in r²SCAN, and up to 1.1 and 1.7 too low (MgO), and seven faces' affinities 0.3 and 0.4 eV off on average, and up to 0.9 and 1.2; the surface energy is untested."}, "notes": ["The band edges are the crystal's own, and leave out the face's states in the gap, which either side may hold.", "The cut breaks 16.1 Dy–O (2.34 to 2.61 Å), 3.2 B–O (1.44 Å) and 3.2 Dy–F (2.38 Å) bonds per nm², for the two new faces together.", "The slab's two sides differ, so its energy and stress are their means, and any pair of numbers is in the order of the terminations.", "The band edges leave out the 4f levels of Dy, which may really lie in the gap and set the ionisation energy or the affinity.", "The slab is bare and stoichiometric. A learned potential (PET-OMat) chose its cut and starting positions, from which r²SCAN relaxed it, with its middle held. A reconstruction may have been missed.", "The remaining notes are on the crystal's structure and ground state.", "Dy is calculated as trivalent, with its 4f electrons held in the core, so their moment and levels are left out. Its PAW file is pslibrary's, regenerated with an added f projector that was set by agreement with VASP.", "The gap in r²SCAN is usually too narrow, but the 4f levels that are left out, above all Pr's and Tb's, can really lie inside a wide gap, and make the real one narrower still."], "caution": "Some of these results are doubtful; see the notes after them.", "structure": {"cell": {"a": 13.363, "b": 4.577, "c": 13.592, "beta": 91.44}, "sites": [["Dy", "8f", 0.0589, 0.0205, 0.3702], ["Dy", "8f", 0.2194, 0.0174, 0.1304], ["B", "8f", 0.0936, 0.4761, 0.2135], ["B", "8f", 0.0962, 0.4562, 0.5229], ["O", "4e", 0, 0.3412, 0.25], ["O", "8f", 0.0797, 0.164, 0.5336], ["O", "8f", 0.0873, 0.3633, 0.1044], ["O", "8f", 0.0978, 0.217, 0.7233], ["O", "8f", 0.1157, 0.4377, 0.9316], ["O", "8f", 0.1766, 0.3154, 0.2565], ["F", "8f", 0.2306, 0.0275, 0.4218]], "relaxed_in": "r²SCAN", "starting_structure": "a calculated one from the Materials Project", "slab": {"atoms": 126, "thickness_A": 20.0, "surface_cell": {"a": 4.58, "b": 13.59, "gamma": 90.0}}}, "values": {"mean_surface_energy_J_per_m2": 1.2, "ionisation_energy_eV": [6.77, 7.57], "electron_affinity_eV": [0.61, 1.41], "ionisation_energy_hse06_eV": [7.56, 8.37], "electron_affinity_hse06_eV": [0.27, 1.08], "filled_surface_states_above_valence_top_eV": 0.65, "empty_surface_states_below_conduction_bottom_eV": 0.99, "mean_tensile_surface_stress_averaged_over_directions_N_per_m": 0.5, "outer_atoms_move_out_from_slab_middle_A": [{"O": -0.09}, {"O": 0.01}]}, "ground_state": {"method": "r²SCAN", "program": "our DFT code", "energy_above_hull_meV_per_atom": 34, "magnetic_order_without_4f_moments": "none"}, "notes_on_the_results": {"notes": ["The face's states suggest that broken B–O bonds are left dangling, and a face that rebonds can have a far lower energy and other band edges.", "The gap is wider than any in our tests, so the band edges may be off by more than in those."]}, "run_times": {"this_property": ["The learned potential PET-OMat, first guess at the structure, which DFT may not use (42 atoms): 9 s on 4 vCPUs (Intel Xeon).", "The learned potential PET-OMat, screening and relaxations of candidate slabs, 4 runs: from 3.2 min (at most 128 atoms, 1 face) to 18 min (at most 128 atoms, 12 faces) on 16 vCPUs, summing to 33 min.", "Our DFT code, r²SCAN relaxation in a fixed cell, 8 runs (cell with vacuum): from 20 s (42 atoms, 12 k-points, 7 steps) to 5.5 min (126 atoms, 8 k-points, 11 steps) on 16 vCPUs, summing to 15 min.", "Our DFT code, r²SCAN single point, 15 runs: from 8 s (84 atoms, 3 k-points, cell with vacuum) to 2.0 min (126 atoms, 10 k-points, cell with vacuum) on 16 vCPUs, summing to 11 min.", "Our DFT code, r²SCAN single point (42 atoms, 6 k-points, cell with vacuum): 34 s on 4 vCPUs (Intel Xeon).", "Our DFT code, r²SCAN single point with band energies, 4 runs (cell with vacuum): from 43 s (84 atoms, 15 k-points, bands at 29 k-points) to 3.4 min (126 atoms, 10 k-points, bands at 18 k-points) on 16 vCPUs, summing to 7.3 min.", "Our DFT code, r²SCAN single point with band energies, 2 runs (42 atoms, bands at 1 k-point): 18 s (15 k-points) and 26 s (24 k-points) on 4 vCPUs (Intel Xeon).", "Our DFT code, HSE06 single point with band energies (42 atoms, 15 k-points, bands at 3 k-points): 2.6 min on 16 vCPUs (AMD EPYC).", "Our DFT code, HSE06 single point, 4 runs (cell with vacuum): from 4.7 min (42 atoms, 6 k-points) to 36 min (84 atoms, 3 k-points) on 16 vCPUs (AMD EPYC), summing to 64 min.", "Together these used 36 vCPU-hours.", "These runs were for 4 cuts of its faces together."]}}